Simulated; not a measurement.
{"formula": "LuSBr", "space_group": "Pmmn", "property": "electric field gradients and quadrupole couplings", "method": {"name": "r²SCAN+rVV10", "program": "dft", "known_error": "In our tests on 74 crystals, 83 quadrupole couplings of various elements lay typically 10% from the measured ones, and within 25% four times in five, though small ones can be far off."}, "notes": ["The gradients are for atoms at rest. Vzz is the tensor's principal value of largest size. A coupling is the size of eQVzz/h, for the isotope's tabulated quadrupole moment Q (Stone, IAEA, INDC(NDS)-0833, 2021).", "Spin–orbit coupling is left out, which can move the gradients at and beside Lu. In our tests it moved some heavy elements' by next to nothing, and Bi's in Bi₂Se₃ by over half.", "The remaining notes are on the crystal's structure and ground state.", "The gap in r²SCAN+rVV10 is typically 20 to 30% too narrow, by our tests."], "caution": "The crystal's structure or ground state is in some doubt; see the notes after the results.", "values": {"sites": {"Lu": {"Vzz_1e21_V_per_m2": -2.29, "asymmetry": 0.52, "isotope": "175Lu", "quadrupole_coupling_size_MHz": 193, "highest_NQR_line_MHz": 40.3}, "S": {"Vzz_1e21_V_per_m2": 1.0, "asymmetry": 0.61, "isotope": "33S", "quadrupole_coupling_size_MHz": 1.67, "highest_NQR_line_MHz": 0.886}, "Br": {"Vzz_1e21_V_per_m2": -9.88, "asymmetry": 0.3, "Vzz_axis": "along b", "isotope": "79Br", "quadrupole_coupling_size_MHz": 73.7, "highest_NQR_line_MHz": 37.4}}}, "structure": {"origin_choice": 2, "cell": {"a": 3.928, "b": 5.26, "c": 7.991}, "sites": [["Lu", "2a", 0.25, 0.25, 0.1355], ["S", "2b", 0.25, 0.75, 0.0922], ["Br", "2b", 0.25, 0.75, 0.6246]], "relaxed_in": "r²SCAN+rVV10", "starting_structure": "a calculated one from the Materials Project"}, "ground_state": {"method": "r²SCAN+rVV10", "program": "dft", "energy_above_hull_meV_per_atom": 0, "magnetic_order": "none"}, "notes_on_the_results": {"notes": ["By Löwdin's projections, Br's p orbital along the axis of Vzz holds 1.84 electrons, and the two across it 1.76 each on average. These counts move charge from anions to cations, so they compare only between sites with like neighbours, and to about 0.03 electron. In our tests an imbalance of under 0.2 electron followed the gradient poorly.", "The remaining notes are on the crystal's structure and ground state.", "Learned potentials relaxed some other structures of this formula and put them higher, and DFT didn't calculate them, so one may still be lower."]}, "run_times": {"this_property": ["r²SCAN+rVV10 single point with electric field gradients (6 atoms, 240 k-points): 12 s on 4 vCPUs (AMD EPYC).", "r²SCAN+rVV10 single point (6 atoms, 240 k-points): 15 s on 4 vCPUs (AMD EPYC).", "Together these used 1.8 vCPU-minutes."]}}